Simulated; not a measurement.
{"formula": "CeO2", "space_group": "Fm-3m", "property": "phonon spectrum", "method": {"name": "harmonic phonons by finite displacements in r²SCAN", "program": "The DFT code for the forces and phonopy 4.13 for the interpolation, with our own scripts for the force constants and sums", "known_error": "In our tests of r²SCAN on insulators without moments, the highest optical frequency at Γ, without any longitudinal shift, was typically 1.3% from the measured one (91 crystals) and the entropy at 298 K 1.2% (62), with nine in ten within about 6 and 4%, but one soft polar mode was 30% too low."}, "notes": ["The force constants are from frozen waves at 19 distinct wavevectors, on a superlattice that is at least 21 Å across.", "The LO–TO splitting is from Born charges and ε∞ found by perturbation theory with r²SCAN.", "The optical frequencies at Γ are without the shift of the longitudinal modes.", "The sums over the modes are given whether or not the crystal survives to each temperature, and leave out anharmonicity and thermal expansion.", "An instability between the calculated wavevectors could be missed, as could a weak one to a uniform strain.", "The Debye temperature is that of a Debye spectrum with the same mean frequency, and can lie far from the usual one, which rests on the sound waves.", "The dispersion's lines are in the reciprocal axes of the conventional cell, and run from Γ up to the wave that doubles the primitive cell. A point with * is interpolated, which is least sure for the lowest branches, and can make a real mode imaginary. At ζ = 0 the longitudinal modes have their shift for that direction.", "The remaining notes are on the crystal's structure and ground state.", "The gap in r²SCAN is typically 20 to 30% too narrow, by our tests."], "structure": {"cell": {"a": 5.438}, "sites": [["Ce", "4a", 0, 0, 0], ["O", "8c", 0.25, 0.25, 0.25]], "relaxed_in": "r²SCAN", "starting_structure": "a measured one from the Crystallography Open Database"}, "values": {"has_imaginary_modes": false, "highest_frequency_cm-1": 582, "optical_frequencies_at_gamma_cm-1": [267, 267, 267, 435, 435, 435], "highest_longitudinal_frequency_at_gamma_cm-1": 542, "frequencies_at_zone_boundary_cm-1": {"L": [115, 115, 205, 336, 336, 371, 371, 406, 513], "X": [130, 130, 155, 219, 219, 260, 442, 442, 582]}, "dispersion_cm-1": {"(ζ, 0, 0)": {"ζ = 0": [0, 0, 0, 267, 267, 435, 435, 435, 542], "ζ = 1/4": [42, 42, 106, 261, 261, 408, 437, 437, 547], "ζ = 1/2": [82, 82, 191, 245, 245, 331, 440, 440, 561], "ζ = 3/4": [115, 115, 222, 228, 228, 243, 442, 442, 575], "ζ = 1": [130, 130, 155, 219, 219, 260, 442, 442, 582]}, "(ζ, ζ, 0)": {"ζ = 0": [0, 0, 0, 267, 267, 435, 435, 435, 542], "ζ = 1/4": [64, 80, 127, 254, 293, 410, 412, 440, 540], "ζ = 1/2": [115, 139, 189, 220, 345, 348, 360, 451, 542], "ζ = 3/4": [126, 166, 173, 208, 265, 278, 420, 449, 566], "ζ = 1": [130, 130, 155, 219, 219, 260, 442, 442, 582]}, "(ζ, ζ, ζ)": {"ζ = 0": [0, 0, 0, 267, 267, 435, 435, 435, 542], "ζ = 1/8*": [49, 49, 79, 272, 272, 430, 430, 430, 537], "ζ = 1/4": [87, 87, 147, 288, 288, 414, 414, 415, 531], "ζ = 3/8*": [108, 108, 191, 315, 315, 390, 390, 406, 520], "ζ = 1/2": [115, 115, 205, 336, 336, 371, 371, 406, 513]}}, "density_of_states": {"bin_width_cm-1": 40, "percent_of_modes": [0, 2, 9, 10, 11, 10, 9, 7, 7, 6, 10, 8, 0, 8, 3]}, "mean_frequency_cm-1": 297, "mean_frequency_by_element_cm-1": {"Ce": 159, "O": 366}, "debye_temperature_of_the_mean_frequency_K": 570, "widest_gap_cm-1": 44, "branch_groups": [{"branches": 8, "range_cm-1": [0, 469], "kinetic_energy_percent": {"O": 63, "Ce": 37}}, {"branches": 1, "range_cm-1": [513, 582], "kinetic_energy_percent": {"O": 96}}], "zero_point_energy_meV_per_atom": 55.3, "vibrational_free_energy_meV_per_atom": {"50 K": 55, "100 K": 54, "200 K": 44, "298 K": 25, "600 K": -69, "1000 K": -252}, "vibrational_entropy_J_per_K_mol_atoms": {"50 K": 1.1, "100 K": 5.1, "200 K": 14.1, "298 K": 21.7, "600 K": 37.4, "1000 K": 49.7}, "isochoric_heat_capacity_J_per_K_mol_atoms": {"50 K": 3.0, "100 K": 9.0, "200 K": 17.1, "298 K": 20.6, "600 K": 23.7, "1000 K": 24.5}, "isochoric_specific_heat_at_298_K_J_per_g_K": 0.359, "mean_on_site_force_constant_N_per_m": {"Ce": 252, "O": 139}, "rms_displacement_along_one_axis_at_298_K_Å": {"Ce": 0.059, "O": 0.08}, "rms_displacement_along_one_axis_at_0_K_Å": {"Ce": 0.03, "O": 0.057}}, "measured": ["The measured heat capacity is 20.53 J/(K·mol of atoms), at 298 K (quoted by the CRC Handbook of Chemistry and Physics, 2000).", "The measured standard entropy is 20.77 J/(K·mol of atoms), at 298 K (quoted by the CRC Handbook of Chemistry and Physics, 2000).", "The measured highest Raman-active phonon that isn't an LO mode is 465 cm⁻¹, by Raman spectroscopy (quoted by Wachtel et al., Advanced Materials, 2018).", "A measured heat capacity is at constant pressure, and so tends to lie above one at constant volume. It also includes any share of the spins and of the conduction electrons.", "A measured entropy includes any share of the spins and of the conduction electrons, and what expansion adds, which a value at a fixed volume leaves out.", "A measured frequency includes anharmonicity, which a harmonic one leaves out, and a mode that the measurement doesn't see can lie higher.", "Measured: Debye temperature 455 K (polycrystal, calorimetric, T^3 term of the heat capacity below 10 K).", "Measured: heat capacity 61.92 J/(mol K) (301.69 K).", "Measured: heat capacity 61.5 J/(mol K) (298 K).", "Measured: highest zone-centre phonon 464 cm⁻¹ (cubic fluorite, ceramic, 300 K, Raman scattering).", "Measured: highest zone-centre phonon 465 cm⁻¹ (fluorite).", "Measured: standard entropy 62.3 J/(mol K), or 20.8 J/(K·mol of atoms) (cerianite, 298.15 K).", "Measured: standard entropy 62.3 J/(mol K), or 20.8 J/(K·mol of atoms) (cubic, 298 K).", "Measured: zone-centre LO phonon 597 cm⁻¹ (F1u mode).", "Measured: zone-centre LO phonon 585 cm⁻¹ (fluorite)."], "ground_state": {"method": "r²SCAN", "program": "dft", "energy_above_hull_meV_per_atom": 0, "magnetic_order": "none"}, "notes_on_the_results": {"notes": ["The zone's boundary is listed only where a wave doubles the cell. The softest mode there has 99% of its kinetic energy on Ce, and moves the atoms mostly across the wavevector. Ce moves furthest."]}, "run_times": {"this_property": ["r²SCAN single point, 15 runs: from 2 s (3 atoms, 8×8×8 k-mesh) to 3.0 min (12 atoms, 128 k-points) on 4 vCPUs (Intel Xeon), summing to 20 min.", "r²SCAN single point, 26 runs (24 atoms, 64 k-points): 36 s to 2.1 min each on 16 vCPUs (Intel Xeon), summing to 31 min.", "r²SCAN DFPT permittivity and Born charges with their ground state (3 atoms, 7×7×7 k-mesh, 8×8×8 k-mesh for the field's response in a reduced basis): 68 s on 4 vCPUs (Intel Xeon).", "phonopy, phonon spectrum and thermal properties from given force constants (3 atoms): 4 s on 4 vCPUs (AMD EPYC).", "phonopy, phonon density of states from given force constants (3 atoms): 8 s on 4 vCPUs (AMD EPYC).", "phonopy, phonon dispersion from given force constants (3 atoms): 6 s on 4 vCPUs (AMD EPYC).", "Together these used 9.6 vCPU-hours."]}}